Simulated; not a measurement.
{"formula": "CrPd6Te", "space_group": "P4/mmm", "property": "magnetic ground state among collinear orders", "method": {"name": "r²SCAN", "program": "dft", "known_error": "On metals of V to Ni other than oxides and halides in our tests, it told rightly whether a magnet has a net moment or is an antiferromagnet in 82 of 96, made strong magnets' net moments 14% too large on average, and gave moments to 13 of 22 that have no magnetic order. Its competing phases and elements may have used any of our builds. Put on one zero, their energies agreed within 0.13 meV per atom in nine of ten, but about one magnetic run in fifty ended in another state."}, "notes": ["The moments are spins alone, and a site's is that within a sphere whose radius is about 0.4 of its atom's shortest bond.", "The values with spin–orbit coupling rest on a further run, with no atom moved and the spins started along c. All the others leave it out.", "Plain r²SCAN's moments in the antiferromagnetic metals that we tested were about right where the measured ones are large, but 1 to 2 μB too high where those are about 2 μB or less. Plain r²SCAN also gives moments, small or large, to many metals that have no magnetic order."], "caution": "Some of these results are doubtful; see the notes after them.", "structure": {"cell": {"a": 3.977, "c": 7.948}, "sites": [["Cr", "1a", 0, 0, 0], ["Pd", "1c", 0.5, 0.5, 0], ["Pd", "1d", 0.5, 0.5, 0.5], ["Pd", "4i", 0, 0.5, 0.2397], ["Te", "1b", 0, 0, 0.5]], "relaxed_in": "r²SCAN", "starting_structure": "a calculated one from the Alexandria database"}, "values": {"magnetic_order": "antiferromagnetic", "kind_of_order_is_decided_in_this_method": true, "net_moment_μB_per_formula_unit": 0.0, "site_moments_μB": {"Cr": [3.42, -3.42]}, "with_spin_orbit": {"sizes_of_spin_moments_μB": {"Cr": 3.4}}, "without_it_on_the_same_k_points": {"sizes_of_spin_moments_μB": {"Cr": 3.41}}, "list_of_orders": [{"order": "the ground state's order (spins opposed in all of the Cr–Cr pairs at 3.99 Å and all at 7.88 Å)", "energy_meV_per_magnetic_atom": -54}, {"order": "spins opposed in all of the Cr–Cr pairs at 3.99 Å and none at 7.88 Å", "energy_meV_per_magnetic_atom": -34}, {"order": "spins opposed in half of the Cr–Cr pairs at 3.99 Å and all at 7.88 Å", "energy_meV_per_magnetic_atom": -9.6}, {"order": "parallel spins", "energy_meV_per_magnetic_atom": 0}]}, "ground_state": {"method": "r²SCAN", "program": "dft", "energy_above_hull_meV_per_atom": 52}, "notes_on_the_results": {"notes": ["By their coarse meshes of k-points, the list's energies can be several meV off.", "Spins are opposed in all of the Cr–Cr pairs at 3.98 Å and in none at 5.62 Å. The spins form alternating (111) layers, 2.7 Å apart.", "This is the lowest state found from six collinear starts. The list's distances and energies, per Cr, are from rougher runs with fewer k-points, on the structure relaxed from parallel spins. With the two compared states relaxed and with the full k-points, this state lies 59 meV per Cr below parallel spins. The list leaves out further states, from +4.7 up."]}}